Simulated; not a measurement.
{"material": "amorphous SiO₂/largely crystalline HfO₂ with an oxide layer of 75% Li and 25% Ta", "family": "dipole layers between amorphous silica and largely crystalline hafnia", "design": {"dopant": "Ta", "codopant": "Li", "share": 75}, "added_cations_1e14_per_cm2": {"Li": 5.44, "Ta": 1.81}, "method": "Learned potentials made this structure. NEP89 quenched the two films, and PET-MAD relaxed them, and then, with every mass set to 25 u, melted the middle of the stack at 5000 K, held it at 3200 K for 4.5 ps, cooled it to 1400 K in 9 ps and then to 100 K, and relaxed it. r²SCAN at 500 eV (PAW, Γ point, dipole correction) then relaxed it for up to 12 steps, towards 0.12 eV/Å. Atoms tagged 0 stayed where the potentials put them, and those tagged 2 moved as one body. The undoped stacks' and crystalline oxides' values were calculated beforehand in the DFT code, with the same PAW files. A threshold shift is the vacuum step of a blank, which is the same stack with a layer of HfO₂, less this stack's.", "check_against_measurements": "This method missed its check: for six elements, differences between mean shifts were 0.32 V off, where 0.25 was allowed and predicting no change gives 0.44. That supports a large change's direction, and not its size. The other quantities are unchecked. No measured shift was compared for Li.", "limits": "There is no silicon channel, gate metal or fixed charge, and the layer was put at the interface by hand. The potentials have no explicit long-range electrostatics. PET-MAD's energies favour large dipoles more than r²SCAN's do, so it probably exaggerates differences between layers. The slab's free faces can set its gap. The melt's height is fixed by an assumed volume for each oxide, which the added thickness mostly repeats.", "note": "This is one small glass. Its step scatters from glass to glass by 0.6 to 1.2 V, depending on the layer, so only the mean of many is a prediction. A state's shares are as the DFT code divides it among the atoms, and another division would give other shares.", "zero_of_the_shifts": "The blank only adds HfO₂ to HfO₂, which should shift nothing, yet its vacuum step lies 0.26 ± 0.05 V from that of the stack with no layer, for an unknown cause. So the zero of these shifts is unsure by about that much, and those from the blank were mostly more negative than the measured ones.", "threshold_shift_of_all_cells_V": {"mean": -0.899, "standard_error": 0.077, "cells": 127, "mean_from_the_stack_with_no_layer": -0.644}, "r2SCAN": {"vacuum_step_hafnia_less_silica_eV": -1.952, "slab_gap_eV": 3.325, "highest_filled_state_shares": {"O": 0.93, "Si": 0.04, "Hf": 0.0, "Ta": 0.0, "Li": 0.03}, "lowest_empty_state_shares": {"O": 0.38, "Si": 0.0, "Hf": 0.61, "Ta": 0.0, "Li": 0.0}, "threshold_shift_V": 0.028, "largest_force_left_eV_per_angstrom": 0.095, "dopants": {"Li": {"effective_coordination_number": 3.31, "oxygen_bond_angstrom": 1.968, "share_of_its_oxygens_on_Si": 0.52, "share_of_its_oxygens_on_Hf": 0.67}, "Ta": {"effective_coordination_number": 5.07, "oxygen_bond_angstrom": 1.935, "share_of_its_oxygens_on_Si": 0.18, "share_of_its_oxygens_on_Hf": 0.73}}, "Si_O_Si_bridges": 42, "oxygens_on_one_Si": 12, "O_O_bonds": 0}, "structure_from_the_learned_potentials": {"cell_angstrom": [10.5, 10.5, 28.0], "elements": "O O O O O Si O Si O O O O Si O Si O Si O Si O O O O Si O Si Si Si O Si O O O Si O Si Si O Si Si O O Si O O Si O Si O O O O O O O Si Si O O O O Si O O O O O O Si O O Si O O O O Hf O Hf Hf Hf Hf O O O O O O O Hf O O O O O O Hf O Hf Hf O O O O O O Hf O O O O Hf O Hf O O O Hf O Hf O O O O Hf O O O O O Hf Hf Hf O O Hf Hf O O Hf O Hf Hf Hf O Ta O O O O Li Li Li Li Li Ta Li O O O", "tags": "1110100010101001100111111110100100011111110100100011001110100000010000101121112222212122212111212212111121221121212122222211221222121111121121121111111111111111", "positions_angstrom": [[4.162, 1.895, 10.082], [2.669, 8.044, 10.147], [5.131, 8.339, 14.308], [7.817, 4.798, 8.018], [9.634, 5.02, 9.991], [1.522, 1.25, 6.267], [5.402, 3.393, 7.761], [4.64, 0.647, 6.398], [6.384, 10.097, 12.872], [2.52, 8.545, 5.447], [4.065, 4.408, 9.852], [1.077, 5.396, 6.748], [4.36, 0.466, 9.421], [9.558, 6.74, 7.979], [8.636, 4.002, 6.861], [9.356, 1.083, 9.243], [8.868, 6.404, 13.903], [3.071, 0.876, 6.153], [10.462, 2.067, 8.62], [3.295, 7.437, 12.578], [3.29, 10.028, 12.198], [7.543, 6.498, 9.941], [4.628, 0.725, 14.339], [7.281, 7.262, 11.356], [8.892, 2.771, 11.242], [0.206, 10.193, 12.475], [6.493, 10.054, 11.267], [1.106, 8.886, 6.164], [5.849, 6.991, 12.072], [4.436, 5.568, 5.766], [0.708, 10.421, 5.704], [0.626, 2.876, 9.895], [4.964, 9.688, 5.764], [10.241, 6.297, 6.559], [1.336, 2.779, 5.661], [5.596, 9.93, 14.285], [2.608, 8.636, 11.709], [7.153, 0.929, 10.727], [4.46, 3.254, 11.014], [8.717, 1.216, 10.731], [0.998, 8.887, 11.92], [8.431, 6.913, 12.434], [2.011, 4.146, 6.294], [9.382, 0.089, 11.656], [1.316, 8.785, 7.791], [4.153, 4.334, 8.245], [0.362, 4.077, 12.291], [5.995, 3.208, 6.236], [0.04, 7.7, 5.781], [4.352, 5.691, 7.386], [8.277, 7.252, 15.151], [0.077, 5.673, 16.824], [7.597, 3.036, 6.131], [9.241, 5.176, 5.892], [2.892, 10.334, 9.161], [10.154, 3.79, 10.897], [4.724, 7.097, 13.27], [9.753, 3.099, 7.602], [7.414, 8.795, 10.904], [5.626, 4.54, 5.372], [3.855, 8.33, 7.686], [4.02, 8.399, 6.056], [4.667, 7.1, 5.32], [5.421, 1.825, 5.632], [1.115, 1.322, 7.812], [5.177, 9.926, 10.344], [2.792, 3.655, 7.647], [5.012, 0.698, 7.982], [2.661, 8.774, 8.708], [3.067, 4.83, 5.252], [5.847, 3.502, 11.657], [8.626, 5.834, 8.947], [10.474, 6.339, 14.097], [2.196, 0.472, 19.117], [2.226, 2.089, 22.747], [3.977, 0.801, 17.097], [8.919, 6.884, 17.063], [1.981, 8.257, 15.285], [7.476, 8.486, 22.32], [2.224, 5.9, 21.225], [0.475, 8.487, 22.323], [0.476, 3.236, 22.322], [7.476, 7.013, 20.932], [7.761, 1.168, 17.129], [0.475, 9.738, 20.738], [7.722, 8.363, 17.796], [0.476, 1.765, 20.932], [5.726, 7.341, 22.746], [0.476, 4.488, 20.74], [2.312, 1.906, 16.595], [9.223, 9.78, 22.693], [6.058, 2.969, 18.101], [2.171, 5.701, 19.076], [2.881, 2.702, 14.834], [9.224, 2.089, 22.746], [5.748, 0.317, 19.088], [3.976, 8.486, 22.323], [7.474, 1.764, 20.932], [3.948, 9.918, 18.608], [5.725, 5.9, 21.224], [9.064, 3.43, 18.438], [9.387, 0.292, 19.046], [5.578, 5.718, 19.103], [10.182, 9.746, 13.972], [2.225, 7.34, 22.748], [9.212, 5.932, 19.066], [5.724, 0.651, 21.222], [9.225, 7.339, 22.748], [4.917, 8.358, 17.904], [8.53, 4.779, 14.012], [3.973, 4.486, 20.741], [0.411, 4.728, 18.532], [7.475, 9.737, 20.736], [0.206, 4.33, 14.256], [3.973, 9.736, 20.739], [0.644, 0.436, 17.06], [2.223, 9.781, 22.696], [2.224, 0.651, 21.223], [0.476, 7.014, 20.933], [9.225, 0.651, 21.221], [5.725, 2.09, 22.747], [5.724, 4.532, 22.698], [4.694, 5.697, 14.097], [10.174, 2.77, 15.503], [7.475, 3.236, 22.323], [3.975, 1.764, 20.933], [1.109, 1.035, 12.45], [3.975, 7.012, 20.936], [7.473, 4.487, 20.739], [2.222, 4.531, 22.699], [7.248, 4.442, 18.593], [9.226, 5.9, 21.223], [9.659, 1.98, 17.237], [0.997, 2.902, 17.863], [6.322, 10.186, 15.721], [0.742, 9.594, 18.674], [3.891, 6.701, 18.383], [9.225, 4.529, 22.696], [2.421, 8.439, 18.583], [2.968, 1.255, 13.31], [5.726, 9.782, 22.696], [5.75, 1.713, 16.487], [7.552, 10.12, 18.521], [3.975, 3.235, 22.324], [3.533, 3.447, 17.113], [0.778, 9.518, 15.489], [10.381, 8.567, 17.082], [3.258, 2.866, 12.083], [2.036, 4.943, 14.886], [7.515, 5.425, 16.934], [4.307, 3.565, 18.905], [7.418, 3.698, 12.39], [2.112, 1.959, 10.73], [7.016, 4.656, 15.247], [1.361, 6.555, 15.514], [3.823, 4.456, 15.396], [6.196, 8.284, 16.355], [5.57, 3.339, 15.355], [1.948, 0.457, 15.024], [3.915, 5.936, 16.628]]}, "structure_after_r2SCAN": {"cell_angstrom": [10.5, 10.5, 28.0], "elements": "O O O O O Si O Si O O O O Si O Si O Si O Si O O O O Si O Si Si Si O Si O O O Si O Si Si O Si Si O O Si O O Si O Si O O O O O O O Si Si O O O O Si O O O O O O Si O O Si O O O O Hf O Hf Hf Hf Hf O O O O O O O Hf O O O O O O Hf O Hf Hf O O O O O O Hf O O O O Hf O Hf O O O Hf O Hf O O O O Hf O O O O O Hf Hf Hf O O Hf Hf O O Hf O Hf Hf Hf O Ta O O O O Li Li Li Li Li Ta Li O O O", "tags": "1110100010101001100111111110100100011111110100100011001110100000010000101121112222212122212111212212111121221121212122222211221222121111121121121111111111111111", "positions_angstrom": [[4.078, 1.955, 10.021], [2.715, 8.022, 10.125], [5.054, 8.368, 14.214], [7.817, 4.798, 8.018], [9.606, 5.06, 10.019], [1.522, 1.25, 6.267], [5.402, 3.393, 7.761], [4.64, 0.647, 6.398], [6.423, 10.091, 12.846], [2.52, 8.545, 5.447], [4.059, 4.457, 9.848], [1.077, 5.396, 6.748], [4.305, 0.513, 9.399], [9.558, 6.74, 7.979], [8.636, 4.002, 6.861], [9.314, 1.104, 9.186], [8.76, 6.548, 13.701], [3.071, 0.876, 6.153], [10.462, 2.067, 8.62], [3.215, 7.372, 12.545], [3.27, 9.958, 12.25], [7.476, 6.532, 9.832], [4.666, 0.796, 14.254], [7.203, 7.355, 11.193], [8.859, 2.792, 11.192], [0.188, 10.206, 12.292], [6.452, 10.118, 11.227], [1.106, 8.886, 6.164], [5.786, 7.098, 11.947], [4.436, 5.568, 5.766], [0.708, 10.421, 5.704], [0.601, 2.9, 9.885], [4.964, 9.688, 5.764], [10.241, 6.297, 6.559], [1.336, 2.779, 5.661], [5.568, 9.935, 14.226], [2.581, 8.601, 11.676], [7.092, 0.998, 10.687], [4.439, 3.286, 10.982], [8.659, 1.254, 10.658], [0.968, 8.888, 11.763], [8.392, 7.063, 12.23], [2.011, 4.146, 6.294], [9.332, 0.103, 11.54], [1.316, 8.785, 7.791], [4.153, 4.334, 8.245], [0.308, 4.1, 12.282], [5.995, 3.208, 6.236], [0.04, 7.7, 5.781], [4.352, 5.691, 7.386], [8.077, 7.38, 14.908], [-0.146, 5.596, 16.453], [7.597, 3.036, 6.131], [9.241, 5.176, 5.892], [2.859, 10.339, 9.151], [10.126, 3.808, 10.883], [4.689, 7.124, 13.167], [9.753, 3.099, 7.602], [7.326, 8.88, 10.72], [5.626, 4.54, 5.372], [3.855, 8.33, 7.686], [4.02, 8.399, 6.056], [4.667, 7.1, 5.32], [5.421, 1.825, 5.632], [1.115, 1.322, 7.812], [5.084, 10.02, 10.396], [2.792, 3.655, 7.647], [5.012, 0.698, 7.982], [2.661, 8.774, 8.708], [3.067, 4.83, 5.252], [5.832, 3.495, 11.626], [8.626, 5.834, 8.947], [10.355, 6.514, 13.945], [1.962, 0.565, 18.811], [1.989, 2.204, 22.438], [3.776, 0.945, 16.874], [8.738, 6.936, 16.786], [1.974, 8.347, 15.132], [7.238, 8.602, 22.011], [1.987, 6.016, 20.916], [0.238, 8.603, 22.014], [0.238, 3.352, 22.013], [7.238, 7.129, 20.623], [7.566, 1.333, 16.814], [0.237, 9.854, 20.429], [7.581, 8.375, 17.599], [0.239, 1.88, 20.624], [5.489, 7.457, 22.437], [0.239, 4.604, 20.431], [2.088, 2.004, 16.422], [8.986, 9.896, 22.384], [5.802, 3.07, 17.86], [1.92, 5.822, 18.778], [2.767, 2.746, 14.682], [8.987, 2.204, 22.437], [5.54, 0.419, 18.776], [3.739, 8.602, 22.014], [7.237, 1.879, 20.623], [3.738, 10.018, 18.319], [5.487, 6.016, 20.915], [8.825, 3.542, 18.164], [9.126, 0.386, 18.721], [5.344, 5.817, 18.813], [10.135, 9.772, 13.779], [1.988, 7.455, 22.44], [9.04, 6.047, 18.754], [5.487, 0.766, 20.913], [8.988, 7.455, 22.439], [4.733, 8.451, 17.687], [8.407, 4.924, 13.816], [3.736, 4.602, 20.432], [0.197, 4.792, 18.252], [7.237, 9.853, 20.427], [0.042, 4.475, 14.213], [3.736, 9.852, 20.43], [0.422, 0.477, 16.803], [1.985, 9.897, 22.388], [1.987, 0.767, 20.914], [0.238, 7.13, 20.624], [8.988, 0.767, 20.912], [5.488, 2.206, 22.438], [5.487, 4.648, 22.39], [4.774, 5.726, 13.986], [10.126, 2.802, 15.335], [7.238, 3.351, 22.014], [3.738, 1.88, 20.624], [1.129, 1.023, 12.245], [3.738, 7.128, 20.627], [7.236, 4.603, 20.43], [1.985, 4.646, 22.39], [7.0, 4.535, 18.286], [8.988, 6.016, 20.914], [9.46, 2.041, 17.042], [0.771, 2.935, 17.744], [6.186, 10.123, 15.733], [0.518, 9.659, 18.405], [3.655, 6.815, 18.116], [8.987, 4.645, 22.387], [2.21, 8.542, 18.308], [2.931, 1.255, 13.226], [5.488, 9.897, 22.387], [5.568, 1.78, 16.245], [7.298, 10.186, 18.129], [3.738, 3.351, 22.015], [3.244, 3.622, 16.923], [0.697, 9.543, 15.296], [10.235, 8.57, 16.817], [3.243, 2.898, 12.053], [1.949, 5.044, 14.588], [7.269, 5.54, 16.643], [4.093, 3.722, 18.632], [7.414, 3.768, 12.313], [2.078, 2.048, 10.702], [6.656, 4.935, 14.866], [1.322, 6.667, 15.216], [3.671, 4.519, 15.204], [5.967, 8.168, 16.191], [5.388, 3.42, 15.165], [1.869, 0.505, 14.878], [3.727, 6.07, 16.371]]}, "run_times": ["melt and quench of 2 cells with the learned potential PET-MAD, 64 runs (160 atoms): 2,686 to 5,239 s each on 4 vCPUs (AMD EPYC, Intel Xeon).", "r²SCAN relaxation, 127 runs (160 atoms): 99 to 911 s each on 16 vCPUs (AMD EPYC, Intel Xeon).", "HSE06 single point, 3 runs (160 atoms): 622 to 738 s each on 16 vCPUs (Intel Xeon)."]}